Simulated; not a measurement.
{"formula": "LaZn3", "space_group": "Cmcm", "property": "optical response and colour of a metal", "method": {"name": "r²SCAN", "program": "dft", "known_error": "In our tests on 21 metals, its reflectance near 633 nm missed the measured one by 4 percentage points in the median, but by 19 to 28 in copper, TiN and AuAl₂, and in an earlier test by 38 in VN."}, "notes": ["The spectrum is that of independent particles, without local fields or spin–orbit coupling. The free electrons' damping isn't calculated, but taken as 0.1 eV. The transitions between bands are smeared by 0.1 eV, and their lifetimes, which would smooth peaks and dips, are left out.", "A reflectance is a flat surface's at normal incidence, and the colour is that of its mirror reflection in daylight. They and ε are means over polarisations. The film is free-standing and has that mean ε, and the sunlight is AM1.5G. The sphere is far smaller than the wavelength, and a value for a range is a mean over photon energy.", "r²SCAN misplaces the f levels of La, so the transitions from or to them are unreliable.", "The lowest plasmon is taken as the first energy at which ε₁ rises through zero with an ε₂ under 2, or under 5 if that zero is sharp. The strongest peak of energy loss can lie far higher. Over 8 eV ε₁ often grazes zero, so the plasmon can be many eV wide, and another zero could have counted. Its energy hasn't been tested against measurement."], "caution": "The crystal's structure or ground state is in some doubt; see the notes after the results.", "values": {"unscreened_plasma_energy_of_free_electrons_eV": 3.64, "least_unscreened_plasma_energy_over_polarisations_eV": 3.36, "polarisation_of_plasmon_and_onset": "along b", "lowest_plasmon_eV": 12.45, "interband_onset_eV": null, "reflectance_percent": {"450 nm": 64, "550 nm": 63, "633 nm": 62, "650 nm": 62}, "permittivity_at_633_nm": {"ε1": -4.6, "ε2": 29}, "interband_ε2": {"0.5 eV": 59, "0.75 eV": 45, "1 eV": 42, "1.25 eV": 31, "1.5 eV": 28, "2 eV": 28, "3 eV": 9.9, "5 eV": 6.0}, "plasmonic_quality_−ε1/ε2_at_633_nm": 0.16, "colour_CIELAB": {"L*": 84, "a*": -1, "b*": 0, "C*": 1}, "sunlight_absorbed_by_an_opaque_piece_percent": 37, "daylight_through_a_10_nm_film_percent": 17, "width_of_hyperbolic_range_eV": 0.0, "absorption_of_a_small_sphere_in_water_um2_per_um3": {"400 to 700 nm": 15, "700 to 1350 nm": 4.5}, "mean_interband_ε2_from_800_to_2500_nm": 39}, "structure": {"cell": {"a": 4.643, "b": 10.471, "c": 6.609}, "sites": [["La", "4c", 0, 0.1008, 0.25], ["Zn", "4c", 0, 0.7972, 0.25], ["Zn", "8f", 0, 0.3812, 0.0614]], "relaxed_in": "r²SCAN", "starting_structure": "a calculated one from the Alexandria database"}, "ground_state": {"method": "r²SCAN", "program": "dft", "energy_above_hull_meV_per_atom": 21, "magnetic_order": "none"}, "notes_on_the_results": {"notes": ["The free electrons' plasma energy is 3.64 eV (3.4 along a, 4.0 along b and 3.5 along c). The plasmon is given for light polarised along b, where the crystal conducts best. That polarisation's ε₁ first rises through zero at 1.41 eV, but with an ε₂ of 31 that is too damped to count as a plasmon. The lowest zero that is sharp, or has little loss, is the plasmon at 12.45 eV.", "For light polarised along b, the ε₂ of the transitions between bands is already over 1 at 0.3 eV, the lowest energy that is looked at, so no onset is given. A clear window, in which it stays under 1 just above the plasmon, is looked for only where the plasmon lies under 5 eV.", "At 633 nm, depending on the polarisation, it reflects 59% along a, 65% along b and 63% along c, a contrast of 6 points.", "The absorption of a small sphere of it in water has no strong, clear peak between 0.5 and 5 eV, but rises to 84 μm² per μm³ by 5 eV. The sphere's plasmon needs ε₁ near −3.5 and a small ε₂.", "From 3.51 eV to 4.09 eV, ε₁ is negative for one polarisation and positive for another, and that is the widest of several such stretches. But to count as hyperbolic it has to be larger in size than ε₂ in both, and no such range is 0.05 eV wide. Within that stretch it comes nearest at 3.64 eV, where ε is 1.4 + 9.4i along a, −3.8 + 6.9i along b and −2.0 + 8.5i along c.", "The remaining notes are on the crystal's structure and ground state.", "Learned potentials relaxed some other structures of this formula and put them higher, and DFT didn't calculate them, so one may still be lower."]}, "run_times": {"this_property": ["r²SCAN single point with independent-particle optics (8 atoms, 480 k-points, 240-point k-mesh for the optics, 119 bands, k·p interpolation between the k-points): 92 s on 4 vCPUs (AMD EPYC)."]}}